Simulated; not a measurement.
{"formula": "FeGe4P4", "space_group": "P1", "property": "dielectric response", "method": {"name": "r²SCAN perturbation theory, at 0 K", "program": "dft"}, "notes": ["In our tests on crystals that have gaps under 1.5 eV and no Pb or Bi, the electronic permittivity was up to 40% off.", "The indices and the reflectance, at normal incidence, hold well below the gap and above the vibrations, and the polarisability is by Clausius and Mossotti's relation. A single permittivity is a mean over directions, and the single index and the reflectance follow from the mean electronic permittivity. The principal indices are listed lowest first, and the birefringence is their spread.", "Tensors have x along a and y in the plane of a and b, and a Born tensor is that of the atom at its site's listed position, with a row for each direction of the field. An element's sites are numbered in the structure's order.", "The listed frequencies are harmonic, at Γ and transverse, with each degenerate set given once. Stability away from Γ wasn't calculated.", "The static permittivity is for a cell that keeps its shape, so it leaves out any part from a piezoelectric strain.", "The remaining notes are on the crystal's structure and ground state.", "r²SCAN puts the magnetic metals Cr, Fe and Co too low in energy beside many of their compounds, so one that has been made can seem unstable, most of all where that element is among its competing phases."], "caution": "Some of these results are doubtful; see the notes after them.", "structure": {"cell": {"a": 5.015, "b": 5.696, "c": 6.232, "alpha": 85.43, "beta": 68.57, "gamma": 70.45}, "sites": [["Fe", "1a", 0, 0, 0], ["Ge", "1a", 0.2385, 0.3273, 0.4275], ["Ge", "1a", 0.3456, 0.5839, 0.8851], ["Ge", "1a", 0.6757, 0.7654, 0.2153], ["Ge", "1a", 0.8419, 0.963, 0.6921], ["P", "1a", 0.1503, 1.0018, 0.3008], ["P", "1a", 0.3185, 0.2039, 0.7722], ["P", "1a", 0.6429, 0.3807, 0.1135], ["P", "1a", 0.761, 0.6288, 0.5624]], "relaxed_in": "r²SCAN", "starting_structure": "a calculated one from the Alexandria database"}, "values": {"static_permittivity": 20.1, "electronic_permittivity": 16.5, "ionic_permittivity": 3.62, "refractive_index": 4.06, "principal_refractive_indices": [3.952, 4.046, 4.188], "birefringence": 0.236, "reflectance_below_the_gap": 0.366, "electronic_polarisability_Å3_per_formula_unit": 31.2, "static_permittivity_tensor": [[20.9, -0.7, -1.8], [-0.7, 19.1, 0.5], [-1.8, 0.5, 20.4]], "electronic_permittivity_tensor": [[16.7, 0, -0.9], [0, 16.3, 0.3], [-0.9, 0.3, 16.5]], "born_charges_e": [{"site": "Fe", "mean": -5.56, "tensor": [[-6.1, 1.1, 0.69], [0.59, -4.65, -0.12], [0.59, 0, -5.93]]}, {"site": "Ge1", "mean": 1.39, "tensor": [[1.33, -0.46, 0.18], [-0.15, 1.54, 0.11], [-0.34, 0.28, 1.3]]}, {"site": "Ge2", "mean": 2.12, "tensor": [[2.27, -0.2, -0.67], [0.12, 1.68, -0.03], [-0.21, -0.01, 2.41]]}, {"site": "Ge3", "mean": 2.05, "tensor": [[2.08, 0.06, 0.39], [-0.26, 1.99, -0.28], [0.04, -0.27, 2.08]]}, {"site": "Ge4", "mean": 1.99, "tensor": [[2.15, 0.02, -0.4], [-0.22, 1.74, 0.19], [0.08, 0.1, 2.07]]}, {"site": "P1", "mean": -0.17, "tensor": [[-0.1, -0.14, 0.54], [-0.19, -0.33, -0.02], [0.52, -0.21, -0.08]]}, {"site": "P2", "mean": -0.09, "tensor": [[-0.17, 0.16, -0.41], [0.19, -0.15, -0.33], [-0.37, -0.26, 0.05]]}, {"site": "P3", "mean": 0.1, "tensor": [[0.25, -0.57, -0.54], [-0.34, -0.11, 0.5], [-0.33, 0.3, 0.17]]}, {"site": "P4", "mean": -1.83, "tensor": [[-1.72, 0.02, 0.22], [0.24, -1.72, -0.03], [0.01, 0.07, -2.06]]}], "infrared_active_frequencies_cm-1": [141, 147, 151, 158, 170, 174, 179, 193, 217, 260, 268, 272, 325, 329, 338, 349, 354, 363, 368, 371, 380, 402, 404, 419], "permittivity_that_each_adds": [0.03, 0.0, 0.02, 0.06, 0.03, 0.09, 0.03, 0.01, 0.07, 0.69, 1.12, 0.56, 0.29, 0.11, 0.03, 0.02, 0.08, 0.03, 0.16, 0.03, 0.1, 0.02, 0.01, 0.02], "other_optical_frequencies_cm-1": [], "highest_polar_longitudinal_frequency_cm-1": 420}, "ground_state": {"method": "r²SCAN", "program": "dft", "energy_above_hull_meV_per_atom": 72, "magnetic_order": "none"}, "notes_on_the_results": {"notes": ["The k-mesh may be coarse for the vibrations. It wasn't refined further, since a small error in their forces would change the static permittivity by under 4%.", "The least direct gap is only 1.25 eV in r²SCAN, whose gaps are usually too narrow, so the electronic permittivity and the figures that grow with it may be too large. In our tests r²SCAN's ε∞ was 7% above measurement in GaAs, but 29% in Cu₂O, whose band edge has d states.", "Of the 3.62 that the ions add to the mean permittivity, 1.12 comes from the vibration at 268 cm⁻¹ (kinetic energy 69% Fe and 24% Ge), 0.69 from that at 260 cm⁻¹ (71% Fe and 24% Ge) and 0.56 from that at 272 cm⁻¹ (58% Fe, 25% Ge and 17% P). The polar vibrations' mean frequency, weighted by what each adds and taken over inverse squares, is 267 cm⁻¹.", "The lowest optical vibration's kinetic energy is 84% Ge and 15% P, and the highest one's 78% P and 17% Ge.", "The remaining notes are on the crystal's structure and ground state.", "At its size, the gap in r²SCAN is typically 20 to 40% too narrow, by our tests, and can be under half the real one."], "on_the_method": {"known_error": "In our tests against measurements, in r²SCAN, electronic permittivities over 5, in transition metals' compounds, were typically 16% too high (12 crystals), and static ones from 20 to 40 were 16% off (20, mostly measured at room temperature)."}}, "run_times": {"this_property": ["r²SCAN DFPT Γ-point phonons, permittivity and Born charges with their ground state (9 atoms, 150 k-points, further k-points of its own for the field's response): 3.0 min on 16 vCPUs (Intel Xeon)."]}}